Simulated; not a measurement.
{"formula": "BaMgF4", "space_group": "Cmcm", "property": "effective masses", "method": {"name": "r²SCAN without spin–orbit coupling or phonons, as the bare bands' conductivity masses, averaged over each edge's carriers at 300 K", "program": "The DFT code and BoltzTraP2 26.3.1"}, "notes": ["A carrier's mass is the harmonic mean over directions.", "The distance to the next band is the least at one k-point, among the states within 0.1 eV of the edge.", "The remaining notes are on the crystal's structure and ground state.", "A real form can lie above another if it is made at high pressure or temperature. DFT can also misrank two forms, as r²SCAN puts rutile above anatase, and hcp Co above bcc.", "The gap of a halide in r²SCAN is typically 25 to 35% too narrow, by our tests."], "caution": "Some of these results are doubtful; see the notes after them.", "values": {"electron_mass_mₑ": 0.52, "electron_masses_by_direction_mₑ": {"along b": 0.48, "along a": 0.54, "along c": 0.55}, "electron_density_of_states_mass_mₑ": 0.51, "effective_density_of_conduction_states_at_300_K_per_cm3": 9.3e+18, "conduction_bottom_at": "Γ", "distance_to_the_next_conduction_band_eV": 0.99, "hole_mass_mₑ": 8.1, "hole_masses_by_direction_mₑ": {"along a": 4.1, "along c": 14, "along b": 19}, "hole_density_of_states_mass_mₑ": 18, "effective_density_of_valence_states_at_300_K_per_cm3": 1.9e+21, "valence_top_at": "Γ", "distance_to_the_next_valence_band_eV": 0.0}, "structure": {"cell": {"a": 4.154, "b": 14.268, "c": 5.75}, "sites": [["Ba", "4c", 0, 0.3562, 0.25], ["Mg", "4c", 0, 0.0914, 0.25], ["F", "4a", 0, 0, 0], ["F", "4c", 0, 0.5845, 0.25], ["F", "8f", 0, 0.1869, 0.0114]], "relaxed_in": "r²SCAN", "starting_structure": "a calculated one from the Materials Project"}, "ground_state": {"method": "r²SCAN", "program": "dft", "energy_above_hull_meV_per_atom": 12, "magnetic_order": "none"}, "notes_on_the_results": {"notes": ["A check of the slopes at some points suggests that the interpolation makes the holes about 8% too heavy.", "The remaining notes are on the crystal's structure and ground state.", "Another structure of this formula, a measured one (COD 2104451) in space group Cmc2_1, lies 8 meV per atom below the crystal."], "on_the_method": {"known_error": "We have no test on bands as narrow as its holes', whose masses depend strongly on the functional, and whose real carriers often hop as small polarons, while in our tests the electrons' masses of 12 semiconductors were 8% off HSE06's."}}, "run_times": {"this_property": ["r²SCAN single point with band energies (12 atoms, 48 k-points, bands at 70 k-points): 8 s on 4 vCPUs (AMD EPYC).", "r²SCAN single point with band energies, 4 runs (12 atoms, 48 k-points): from 12 s to 15 s (both of those: bands at 320 k-points) on 16 vCPUs, summing to 53 s.", "BoltzTraP2, band interpolation and Boltzmann transport (12 atoms, 9 bands, 577 irreducible k-points): 11 s on 4 vCPUs (AMD EPYC).", "Together these used 15 vCPU-minutes."]}}